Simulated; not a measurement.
{"formula": "Hg3(AsO4)2", "space_group": "P2_1/c", "property": "effective masses", "method": {"name": "r²SCAN without spin–orbit coupling or phonons, as the bare bands' conductivity masses, averaged over each edge's carriers at 300 K", "program": "The DFT code and BoltzTraP2 26.3.1", "known_error": "We have no test on bands as narrow as its holes', whose masses depend strongly on the functional, and whose real carriers often hop as small polarons, while in our tests the electrons' masses of 12 semiconductors were 8% off HSE06's."}, "notes": ["A carrier's mass is the harmonic mean over directions.", "The distance to the next band is the least at one k-point, among the states within 0.1 eV of the edge.", "Spin–orbit coupling on its heavy atoms can change the masses markedly.", "Coordinates of k are in the reciprocal axes of the conventional cell.", "The remaining notes are on the crystal's structure and ground state.", "The gap in r²SCAN is typically 20 to 30% too narrow, by our tests."], "caution": "Some of these results are doubtful; see the notes after them.", "structure": {"cell": {"a": 10.15, "b": 11.781, "c": 6.548, "beta": 100.24}, "sites": [["Hg", "4e", 0.0475, 0.1208, 0.1667], ["Hg", "4e", 0.2989, 0.109, 0.6823], ["Hg", "4e", 0.337, 0.6657, 0.5856], ["As", "4e", 0.0979, 0.6314, 0.9105], ["As", "4e", 0.3957, 0.097, 0.2068], ["O", "4e", 0.0465, 0.2064, 0.5838], ["O", "4e", 0.0861, 0.5561, 0.6851], ["O", "4e", 0.1319, 0.5526, 0.1237], ["O", "4e", 0.2166, 0.728, 0.873], ["O", "4e", 0.2774, 0.0859, 0.9859], ["O", "4e", 0.2969, 0.1475, 0.3735], ["O", "4e", 0.45, 0.5383, 0.7681], ["O", "4e", 0.4798, 0.6857, 0.3105]], "relaxed_in": "r²SCAN", "starting_structure": "a measured one from the Crystallography Open Database"}, "values": {"electron_mass_mₑ": 0.39, "electron_masses_by_direction_mₑ": {"at 5° from the normal to the ab plane": 0.33, "along b": 0.36, "at 5° from a": 0.51}, "electron_density_of_states_mass_mₑ": 0.39, "effective_density_of_conduction_states_at_300_K_per_cm3": 6.1e+18, "conduction_bottom_at": "Γ", "distance_to_the_next_conduction_band_eV": 1.32, "hole_mass_mₑ": 6.2, "hole_masses_by_direction_mₑ": {"at 24° from [10−1]": 4.3, "along [101]": 5.3, "along b": 17}, "hole_density_of_states_mass_mₑ": 6.9, "effective_density_of_valence_states_at_300_K_per_cm3": 4.5e+20, "valence_top_at": "zone-boundary point k = (0.5, 0, −0.5)", "distance_to_the_next_valence_band_eV": 0.0}, "ground_state": {"method": "r²SCAN", "program": "dft", "energy_above_hull_meV_per_atom": 0, "magnetic_order": "none"}, "notes_on_the_results": {"notes": ["Two bands meet at the valence top, to within 5 meV.", "A check of the slopes at some points suggests that the interpolation makes the holes about 9% too heavy."]}, "run_times": {"this_property": ["r²SCAN single point with band energies, 7 runs (52 atoms, 12 k-points): from 17 s (bands at 1 k-point) to 4.2 min (bands at 257 k-points) on 16 vCPUs, summing to 14 min.", "BoltzTraP2, band interpolation and Boltzmann transport (52 atoms, 11 bands, 526 irreducible k-points): 16 s on 4 vCPUs (AMD EPYC).", "Together these used 3.6 vCPU-hours."]}}